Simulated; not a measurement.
{"formula": "ZnGeO3", "space_group": "R-3", "property": "electronic permittivity and Born charges", "method": {"name": "HSE06 perturbation theory, with the ions held, on the structure from r²SCAN", "program": "dft", "known_error": "In our tests of HSE06 on 19 crystals without moments, the electronic permittivity was typically 2% from the measured one, and at worst 35% too low."}, "notes": ["The indices and the reflectance, at normal incidence, hold well below the gap and above the vibrations, and the polarisability is by Clausius and Mossotti's relation. A single permittivity is a mean over directions, and the single index and the reflectance follow from the mean electronic permittivity. The principal indices are listed lowest first, and the birefringence is their spread.", "Tensors have x along a and y in the plane of a and b, and a Born tensor is that of the atom at its site's listed position, with a row for each direction of the field.", "The structure's stability wasn't tested in HSE06.", "The remaining notes are on the crystal's structure and ground state.", "The gap in r²SCAN is typically 20 to 30% too narrow, by our tests."], "caution": "The crystal's structure or ground state is in some doubt; see the notes after the results.", "structure": {"cell": {"a": 4.966, "c": 13.853}, "sites": [["Zn", "6c", 0, 0, 0.1326], ["Ge", "6c", 0, 0, 0.3437], ["O", "18f", 0.015, 0.3766, 0.9237]], "relaxed_in": "r²SCAN", "starting_structure": "a calculated one from the Materials Project"}, "values": {"electronic_permittivity": 3.81, "refractive_index": 1.95, "principal_refractive_indices": [1.922, 1.967, 1.967], "birefringence": 0.045, "reflectance_below_the_gap": 0.104, "electronic_polarisability_Å3_per_formula_unit": 5.69, "electronic_permittivity_tensor": [[3.87, 0, 0], [0, 3.87, 0], [0, 0, 3.69]], "born_charges_e": [{"site": "Zn", "mean": 2.46, "tensor": [[2.38, 0.04, 0], [-0.04, 2.38, 0], [0, 0, 2.61]]}, {"site": "Ge", "mean": 3.95, "tensor": [[4.2, -0.05, 0], [0.05, 4.2, 0], [0, 0, 3.44]]}, {"site": "O", "mean": -2.13, "tensor": [[-2.29, -0.21, 0.29], [-0.22, -2.1, -0.25], [0.39, -0.27, -2.02]]}]}, "ground_state": {"method": "r²SCAN", "program": "dft", "energy_above_hull_meV_per_atom": 16, "magnetic_order": "none"}, "notes_on_the_results": {"notes": ["The remaining notes are on the crystal's structure and ground state.", "Learned potentials relaxed some other structures of this formula and put them higher, and DFT didn't calculate them, so one may still be lower."]}, "run_times": {"this_property": ["HSE06 single point (10 atoms, 3×3×3 k-mesh): 8 s on 16 vCPUs (Intel Xeon).", "HSE06 DFPT permittivity and Born charges with their ground state (10 atoms, 3×3×3 k-mesh, 4×4×4 k-mesh for the field's response in a reduced basis, 3×3×3 k-mesh for the exact exchange in that response): 5.1 min on 16 vCPUs (Intel Xeon).", "Together these used 84 vCPU-minutes."]}}